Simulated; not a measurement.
{"formula": "BaS", "space_group": "Fm-3m", "property": "the elastic constants, and the bulk, shear and Young's moduli", "method": {"name": "small strains, starting from the crystal as relaxed in optB86b-vdW", "program": "VASP 6.6.1", "run_in": "optB86b-vdW", "as_run": ["VASP strained the relaxed crystal, in optB86b-vdW."], "in_general": "The cell is strained slightly along each independent direction, its atoms are relaxed, and the elastic constants are read from the stresses, in the ground state's own method and magnetic order. The moduli are Hill's means for a dense polycrystal at 0 K. They say how a perfect crystal gives at first, and nothing of when it yields or breaks. Our DFT code, VASP or ABINIT gives the forces and stresses, and our own scripts fit the constants to them. Outside our DFT code they also relax the atoms, and they correct VASP's stress for its cutoff."}, "notes": ["VASP strained the relaxed crystal, in optB86b-vdW."], "structure": {"cell": {"a": 6.366}, "sites": [["Ba", "4a", 0, 0, 0], ["S", "4b", 0.5, 0.5, 0.5]], "relaxed_in": "optB86b-vdW", "starting_structure": "a measured one from the Crystallography Open Database"}, "values": {"bulk_modulus_in_GPa": 46, "shear_modulus_in_GPa": 26, "Young's_modulus_in_GPa": 65}, "notes_on_the_results": {"notes": ["Elastic constants in GPa (atoms relaxed under strains of about 1%): C₁₁ = 105, C₁₂ = 16.4, C₄₄ = 17.6.", "A polycrystal, by Hill's mean: bulk modulus 46.1 GPa, shear modulus 25.8 GPa, Young's modulus 65.3 GPa, Poisson's ratio 0.26."]}, "run_times": {"this_calculation": ["The learned potential PET-OMat, finite-difference Hessian to precondition DFT's relaxation, 2 runs (2 atoms): 1 s each on 4 vCPUs (AMD EPYC).", "VASP, optB86b-vdW relaxation in a fixed cell for the elastic constants, 2 runs (2 atoms, 7×7×7 k-mesh, 1 step): 30 to 31 s each on 16 vCPUs (AMD EPYC).", "Together these used 16 vCPU-minutes."]}}